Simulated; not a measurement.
{"formula": "NaTl2InCl6", "space_group": "P2_1/c", "property": "refractive index and optical absorption", "method": {"name": "r²SCAN+rVV10 by independent particles, moved to HSE06's gap, without excitons, local fields, phonons or spin–orbit coupling", "program": "dft", "known_error": "In our tests on 54 crystals with direct gaps over 1.2 eV, it missed the refractive index measured below the gap by 3% on average, while Abbe numbers were about a quarter too high, and absorption near the edge was often only half the measured."}, "notes": ["If p, d or f levels of Tl form a band edge, spin–orbit coupling mixes them, which can brighten a weak or forbidden transition, though not one that parity forbids, and can shrink the spread between polarisations.", "The onsets rest on HSE06's gap, which is too narrow in such halides, and leave out excitons, which lower a real edge and so take back part of that error. In our tests on five, that gap lay from 1.5 eV under the measured edge of absorption to 0.3 above it.", "In our tests on five halides of Tl or Pb, HSE06's gap with the coupling was 0.4 to 1.0 eV narrower than the measured one.", "The remaining notes are on the crystal's structure and ground state.", "Without spin–orbit coupling, the gap in r²SCAN+rVV10 of a halide of Tl or Pb is typically about 10% too narrow."], "values": {"refractive_index_at_long_wavelengths": 1.9, "electronic_permittivity": 3.6, "refractive_index_at_589_nm": 1.94, "birefringence_at_long_wavelengths": 0.007, "birefringence_at_589_nm": 0.008, "abbe_number": 28, "onset_of_direct_absorption_at_1_per_μm_eV": 4.64, "onset_above_band_gap_eV": 0.44, "onset_of_direct_absorption_at_10_per_μm_eV": 5.61, "direct_absorption_at_589_nm_per_μm": 0, "efficiency_of_an_ideal_solar_cell_0.5_μm_thick_by_direct_absorption_percent": 0.0}, "structure": {"cell": {"a": 7.095, "b": 7.329, "c": 12.453, "beta": 124.29}, "sites": [["Na", "2a", 0, 0, 0], ["Tl", "4e", 0.2335, 0.0609, 0.75], ["In", "2d", 0.5, 0, 0.5], ["Cl", "4e", 0.1743, 0.1908, 0.4651], ["Cl", "4e", 0.2788, 0.7126, 0.4678], ["Cl", "4e", 0.3301, 0.0058, 0.2595]], "relaxed_in": "r²SCAN+rVV10", "starting_structure": "a calculated one from the Open Quantum Materials Database"}, "ground_state": {"method": "r²SCAN+rVV10", "program": "dft", "energy_above_hull_meV_per_atom": 0, "magnetic_order": "none"}, "notes_on_the_results": {"notes": ["Every transition is moved up by 0.63 eV, which makes the least direct gap 4.29 eV, as in HSE06. The band gap in HSE06 is 4.20 eV, and without phonons nothing is absorbed between the two.", "The transition across r²SCAN+rVV10's least direct gap, at Γ, is weak: its Kane energy 2|p|²/m is 0.05 eV, as a mean over polarisations. The first transition at that point whose mean Kane energy is 1 eV or more lies 1.02 eV higher.", "Direct absorption that is under 1 per μm, but can still matter in a thick piece, begins at the least direct gap of 4.29 eV.", "Some polarisation reaches 1 per μm at 4.59 eV, and at 4.69 eV all of them do, a spread of 0.09 eV. The first polarisation lies at 15° from c and the last along b, 90° apart.", "Up to 11 eV, the mean ε₂, smoothed by 0.1 eV, has 5 peaks, of which the lowest in energy and the most prominent are 0.37 at 4.9 eV, 3.9 at 6.0 eV, 6.9 at 6.9 eV and 7.6 at 7.6 eV."]}, "run_times": {"this_property": ["HSE06 single point with band energies (20 atoms, 12 k-points, bands at 7 k-points): 31 s on 16 vCPUs (Intel Xeon).", "r²SCAN+rVV10 single point with independent-particle optics (20 atoms, 36 k-points, 18-point k-mesh for the optics, 186 bands, k·p interpolation between the k-points): 52 s on 16 vCPUs (Intel Xeon).", "r²SCAN+rVV10 single point with independent-particle optics (20 atoms, 36 k-points, 1 k-point for the optics, 48 empty bands): 24 s on 16 vCPUs (Intel Xeon).", "Together these used 29 vCPU-minutes."]}}